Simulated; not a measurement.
{"guest": "Pt", "face": "Ru(10-11)", "about": "Pt in place of Ru, from the face inwards. That bears on whether it gathers at the face of a growing film of Ru, or is buried in it. The face was cut from the crystal with a = 2.71, c = 4.28 Å.", "method": "Plane-wave PAW DFT in VASP 6.6.1, with its usual datasets at 450 eV. rev-vdW-DF2 made the structures, from the proposals of the learned potential PET-MAD. RPBE, BEEF-vdW and r²SCAN+rVV10 are single points on those, with all lengths scaled to each one's own lattice. The face is an ideal one, in a small cell with no other defect, and energies are electronic unless they say otherwise. The slab is Ru60, 10.5 Å thick with its lowest 20 atoms held, in a cell of 0.66 nm² by 24.1 Å. Its k-mesh is 3×3 for structures and 4×4 shifted for energies, which are extrapolated from a Gaussian smearing of 0.2 eV, and have a dipole correction. The slab's runs have no spin, and each state was tested for a magnet from one start in rev-vdW-DF2. Against rev-vdW-DF2's, lengths are +0.9% in RPBE, +0.8% in BEEF-vdW, -0.3% in r²SCAN+rVV10. The guest is counted from solid Pt, and the atom that it replaces from solid Ru.", "search": "One Ru atom was replaced in each of 4 of its planes. At each site, PET-MAD relaxed 32 starts up to 1.5 Å off the site, and DFT the lowest one or two that stayed within 2.4 Å of it and left the other atoms on theirs. Any structure in which whole planes of the film had slid was set aside, even if lower, since these values are for the unfaulted film. The guest may be lower between the atoms, on top of the face, or where a neighbour has filled the site, none of which is sought here, and nor is any barrier.", "known_errors": ["Our check against measurements, mostly quoted ones, had only lone atoms in pure metals, with no halogen and only two on a lattice site. It added the interstitials' zero-point energies. For the deepest H's energy against the enthalpy of solution in the bulk, in 14 cases (H), rev-vdW-DF2 was off by a mean 0.11 eV (24% of their mean size), and by 21% in the changes between them, which met our mark. The first figure is 42% in RPBE, 52% in BEEF-vdW and 23% in r²SCAN+rVV10. For the face's state against the deepest, beside the enthalpy of segregation, in 15 cases (C, S, Si and H), rev-vdW-DF2 was off by a mean 0.29 eV (23% of their mean size), and by 56% in the changes between them, which missed our mark. The first figure is 25% in RPBE, 25% in BEEF-vdW and 30% in r²SCAN+rVV10. Those on a lattice site were off by 0.70 eV (50%) and 0.75 eV (79%), against measurements that we had marked beforehand as weak.", "In random samples, the differences between a case's states and tops moved by a mean 0.01 eV (1% of their mean size) and at most 0.10 eV, in 174 cases, with two more k-points each way in rev-vdW-DF2. Lone atoms' formation energies then moved by a mean 0.01 eV (1% of their mean size) and at most 0.14 eV, in 171 cases. The Bader charges' grid wasn't tested.", "Our DFT code, a second code with its own datasets, differed on the energies between states and tops by a mean 0.02 eV (1% of their mean size) and at most 0.14 eV, in 122 cases, and in r²SCAN+rVV10 by a mean 0.02 eV (1% of their mean size) and at most 0.15 eV, in 122 cases. It didn't repeat the formation energies.", "On lattice sites, a larger slab moved those differences in rev-vdW-DF2 by a mean 0.11 eV (13% of their mean size) and at most 0.53 eV, in 18 cases, and the formation energies by a mean 0.09 eV (5% of their mean size) and at most 0.59 eV, in 20 cases.", "Between the atoms, a larger slab moved those differences in rev-vdW-DF2 by a mean 0.08 eV (4% of their mean size) and at most 0.37 eV, in 9 cases, and the formation energies by a mean 0.05 eV (4% of their mean size) and at most 0.20 eV, in 9 cases.", "With three times the starts, on the same potential, 1 of 119 states and 1 of 15 tops were new or over 0.05 eV lower."], "sites": [{"site_under_the_outermost_atoms_Å": 0.0, "the_guest_lies": "in the site", "formation_energy_eV": {"rev-vdW-DF2": -0.83, "RPBE": -0.84, "BEEF-vdW": -0.8, "r²SCAN+rVV10": -0.88, "range": "0.08 eV, 10% of their mean size", "signs": "agree"}, "energy_over_that_at_4.4_Å_eV": {"rev-vdW-DF2": -0.81, "RPBE": -0.82, "BEEF-vdW": -0.83, "r²SCAN+rVV10": -0.85, "range": "0.04 eV, 5% of their mean size", "signs": "agree"}, "in_rev-vdW-DF2": {"move_off_the_site_Å": 0.11, "height_over_the_clean_face's_outermost_atoms_Å": 0.1, "nearest_neighbours_Å": {"Ru": [2.66, 2.67, 2.67, 2.68, 2.72, 2.72, 2.73, 2.73]}, "bader_charge_e": -0.48, "largest_move_of_a_film_atom_Å": 0.04, "it_and_its_neighbours_Å": "Pt 0.00 0.00 0.10; Ru -0.68 -0.95 -2.29; Ru -2.42 -1.05 -0.29; Ru -0.23 -2.63 -0.29; Ru 1.55 2.16 -0.28; Ru 1.75 0.10 -1.98; Ru -0.46 1.69 -1.98; Ru -2.24 1.56 0.00; Ru 2.19 -1.63 0.00"}}, {"site_under_the_outermost_atoms_Å": 0.3, "the_guest_lies": "in the site", "formation_energy_eV": {"rev-vdW-DF2": -0.73, "RPBE": -0.74, "BEEF-vdW": -0.69, "r²SCAN+rVV10": -0.79, "range": "0.10 eV, 14% of their mean size", "signs": "agree"}, "energy_over_that_at_4.4_Å_eV": {"rev-vdW-DF2": -0.71, "RPBE": -0.72, "BEEF-vdW": -0.72, "r²SCAN+rVV10": -0.76, "range": "0.05 eV, 7% of their mean size", "signs": "agree"}, "in_rev-vdW-DF2": {"move_off_the_site_Å": 0.1, "height_over_the_clean_face's_outermost_atoms_Å": -0.2, "nearest_neighbours_Å": {"Ru": [2.65, 2.65, 2.68, 2.71, 2.71, 2.73, 2.73, 2.74, 2.74]}, "bader_charge_e": -0.5, "largest_move_of_a_film_atom_Å": 0.04, "it_and_its_neighbours_Å": "Pt 0.00 0.00 -0.20; Ru 2.43 1.04 0.00; Ru 0.21 2.63 0.00; Ru -1.56 -2.17 0.00; Ru 0.20 -2.04 -1.96; Ru -2.00 -0.46 -1.96; Ru -2.20 1.61 -0.29; Ru 2.23 -1.57 -0.29; Ru 1.76 0.11 -2.29; Ru -0.45 1.71 -2.29"}}, {"site_under_the_outermost_atoms_Å": 2.3, "the_guest_lies": "in the site", "formation_energy_eV": {"rev-vdW-DF2": 0.29, "RPBE": 0.29, "BEEF-vdW": 0.33, "r²SCAN+rVV10": 0.29, "range": "0.04 eV, 13% of their mean size", "signs": "agree"}, "energy_over_that_at_4.4_Å_eV": {"rev-vdW-DF2": 0.31, "RPBE": 0.31, "BEEF-vdW": 0.3, "r²SCAN+rVV10": 0.33, "range": "0.03 eV, 10% of their mean size", "signs": "agree"}, "in_rev-vdW-DF2": {"move_off_the_site_Å": 0.02, "height_over_the_clean_face's_outermost_atoms_Å": -2.3, "nearest_neighbours_Å": {"Ru": [2.6, 2.67, 2.67, 2.68, 2.68, 2.68, 2.68, 2.68, 2.73, 2.73, 2.74, 2.74]}, "bader_charge_e": -0.43, "largest_move_of_a_film_atom_Å": 0.04, "it_and_its_neighbours_Å": "Pt 0.00 0.00 -2.30; Ru 0.67 0.93 0.03; Ru 0.23 -2.01 -4.04; Ru -1.98 -0.42 -4.04; Ru 0.22 2.64 -1.93; Ru 2.44 1.05 -1.93; Ru -1.75 -0.10 -0.27; Ru 0.46 -1.69 -0.27; Ru -1.55 -2.16 -1.95; Ru -2.22 1.60 -2.28; Ru 2.22 -1.59 -2.28; Ru -0.44 1.73 -4.38; Ru 1.78 0.13 -4.38"}}, {"site_under_the_outermost_atoms_Å": 4.4, "the_guest_lies": "in the site", "formation_energy_eV": {"rev-vdW-DF2": -0.02, "RPBE": -0.02, "BEEF-vdW": 0.03, "r²SCAN+rVV10": -0.03, "range": "0.06 eV, of values near zero", "signs": "too near zero to tell"}, "in_rev-vdW-DF2": {"move_off_the_site_Å": 0.01, "height_over_the_clean_face's_outermost_atoms_Å": -4.36, "nearest_neighbours_Å": {"Ru": [2.67, 2.67, 2.68, 2.68, 2.68, 2.7, 2.73, 2.73, 2.73, 2.73, 2.76, 2.76]}, "bader_charge_e": -0.49, "largest_move_of_a_film_atom_Å": 0.06, "it_and_its_neighbours_Å": "Pt 0.00 0.00 -4.36; Ru 0.22 -2.03 -6.09; Ru -1.99 -0.43 -6.09; Ru -1.55 -2.16 -4.02; Ru 2.44 1.05 -4.01; Ru 0.22 2.65 -4.01; Ru 0.66 0.92 -1.91; Ru 1.77 0.13 -6.43; Ru -0.44 1.72 -6.43; Ru -2.21 1.60 -4.37; Ru 2.22 -1.59 -4.37; Ru -1.77 -0.13 -2.25; Ru 0.44 -1.72 -2.25"}}], "run_times": ["rev-vdW-DF2 single points on a crystal at several volumes in VASP, 2 runs (1 to 2 atoms): 353 to 370 s each on 16 vCPUs (AMD EPYC, Intel Xeon).", "RPBE single points on a crystal at several volumes in VASP, 2 runs (1 to 2 atoms): 21 to 45 s each on 16 vCPUs (AMD EPYC).", "BEEF-vdW single points on a crystal at several volumes in VASP, 2 runs (1 to 2 atoms): 384 to 467 s each on 16 vCPUs (AMD EPYC).", "r²SCAN+rVV10 single points on a crystal at several volumes in VASP, 2 runs (1 to 2 atoms): 132 s each on 16 vCPUs (AMD EPYC).", "a search with the learned potential PET-MAD, 5 runs (60 atoms): 32 to 58 s each on 16 vCPUs (AMD EPYC, Intel Xeon).", "rev-vdW-DF2 relaxation of a slab in VASP, with the learned potential PET-MAD choosing the steps, 6 runs (60 atoms): 915 to 1,456 s each on 16 vCPUs (AMD EPYC, Intel Xeon).", "rev-vdW-DF2 single point on a slab in VASP, with Bader's charges by critic2, 5 runs (60 atoms): 1,019 to 1,672 s each on 16 vCPUs (AMD EPYC, Intel Xeon).", "RPBE, BEEF-vdW and r²SCAN+rVV10 single points on a slab in VASP, 5 runs (60 atoms): 3,365 to 4,645 s each on 16 vCPUs (AMD EPYC, Intel Xeon).", "rev-vdW-DF2 test for spin in VASP, 5 runs (60 atoms): 2,128 to 3,796 s each on 16 vCPUs (Intel Xeon)."]}